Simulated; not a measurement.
{"formula": "Ca6Bi3P", "space_group": "P2_1/c", "property": "effective masses", "method": {"name": "r²SCAN+rVV10 without spin–orbit coupling or phonons, as the bare bands' conductivity masses, averaged over each edge's carriers at 300 K", "program": "The DFT code and BoltzTraP2 26.3.1", "known_error": "Without spin–orbit coupling, masses in compounds of Tl, Pb, Bi, Po or At can be far off, and in our tests on two lead chalcogenides were about four times the measured ones or more."}, "notes": ["A carrier's mass is the harmonic mean over directions.", "The distance to the next band is the least at one k-point, among the states within 0.1 eV of the edge.", "Spin–orbit coupling on its heavy atoms can change the masses markedly.", "The remaining notes are on the crystal's structure and ground state.", "Without spin–orbit coupling, the gap in r²SCAN+rVV10 of a compound of Pb, Bi or Po can be far wider than the real one, as it is in PbTe and Bi₂Te₃.", "With spin–orbit coupling a gap in r²SCAN+rVV10 is usually too narrow, so it needn't be nearer the real one than the gap without."], "structure": {"cell": {"a": 7.652, "b": 8.163, "c": 13.199, "beta": 124.89}, "sites": [["Ca", "4e", 0.1391, 0.1793, 0.4401], ["Ca", "4e", 0.2536, 0.7052, 0.4292], ["Ca", "4e", 0.3974, 0.0657, 0.2618], ["Bi", "2a", 0, 0, 0], ["Bi", "4e", 0.2239, 0.0745, 0.7472], ["P", "2d", 0.5, 0, 0.5]], "relaxed_in": "r²SCAN+rVV10", "starting_structure": "a calculated one from the Alexandria database"}, "values": {"electron_mass_mₑ": 0.19, "electron_masses_by_direction_mₑ": {"along b": 0.17, "at 20° from c": 0.19, "at 20° from the normal to the bc plane": 0.21}, "electron_density_of_states_mass_mₑ": 0.17, "effective_density_of_conduction_states_at_300_K_per_cm3": 1.8e+18, "conduction_bottom_at": "Γ", "distance_to_the_next_conduction_band_eV": 0.06, "hole_mass_mₑ": 0.92, "hole_masses_by_direction_mₑ": {"at 17° from the normal to the ab plane": 0.47, "along b": 1.3, "at 17° from a": 2.8}, "hole_density_of_states_mass_mₑ": 1.0, "effective_density_of_valence_states_at_300_K_per_cm3": 2.5e+19, "valence_top_at": "Γ", "distance_to_the_next_valence_band_eV": 0.05}, "ground_state": {"method": "r²SCAN+rVV10", "program": "dft", "energy_above_hull_meV_per_atom": 63, "magnetic_order": "none"}, "run_times": {"this_property": ["r²SCAN+rVV10 single point with band energies, 6 runs (20 atoms, 18 k-points): from 15 s (bands at 32 k-points) to 94 s (bands at 320 k-points) on 16 vCPUs (AMD EPYC), summing to 4.9 min.", "BoltzTraP2, band interpolation and Boltzmann transport (20 atoms, 7 bands, 581 irreducible k-points): 20 s on 4 vCPUs (AMD EPYC).", "Together these used 79 vCPU-minutes."]}}